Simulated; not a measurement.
{"formula": "Rb4CuCd3F12", "space_group": "I4/mmm", "property": "orbital make-up of the electronic states", "method": {"name": "r²SCAN+U (U = 3 eV on Cu), with Löwdin's projections of the states", "program": "our DFT code", "known_error": "In our tests on eleven compounds of Cr to Ni, VASP's U, which acts on other orbitals than our DFT code's, gave the d states 1 to 9 points more of the valence edge, in one made the lowest empty state another band's, and moved the d states' centre up by up to 0.4 eV and the anion's p down by up to 0.6 in the five where those were compared, while another choice of orbitals often changes a share by 10 to 60% of itself."}, "notes": ["Our DFT code projects the states on free atoms' orbitals, made orthogonal by Löwdin's method, and our own script averages over energy, so counts and shares are approximate.", "A shell's centre is the mean energy of the middle 80% of its filled states, over all its element's atoms, and its marks are the means around their 10% and 90% points. Its count includes its share of the bonds, so a formally empty shell has one too.", "What a shell has below the lowest energy that is counted, as in the 2s bands of N, O and F, is left out, so its count can be short.", "In our tests against measurement (in arXiv:1505.05245 and arXiv:2007.11150), r²SCAN put the d states of Zn and Cd 1.6 to 3.2 eV too high.", "Energies are from the valence-band top, and states are counted down to −12 eV, or −17 for Rb 4p and Cd 4d. A shell may have gaps between its marks, so its centre is a mean and needn't be a level. Weight in a distant band can pull a mark far out, and the centre too.", "The U lowers the filled states of the shell that it acts on and raises the empty ones, so these figures depend on its size.", "The shares of the highest filled and the lowest empty state are means over any states that are degenerate with them. Those within 0.3 eV can differ, since a flatter band nearby can outweigh that state.", "The rest of the states lies in shells that aren't named, such as most elements' outer s, or in no orbital, as between the atoms. Most metals' empty p shells aren't projected on, so their neighbours' counts and shares take in part of that weight.", "These states are calculated without spin–orbit coupling, which would split Rb 4p.", "The remaining notes are on the crystal's structure and ground state.", "In our tests on five chlorides and bromides, the gap in r²SCAN with a U was up to 1.5 eV too narrow. We have tested no fluoride, whose gap may be several eV too narrow.", "r²SCAN+U can choose the wrong magnetic order, or give one to a crystal that really has none.", "With a U, an order of the d orbitals can distort a crystal far more than it really does."], "caution": "The crystal's structure or ground state is in some doubt; see the notes after the results.", "values": {"filled_shells": {"Rb 4p": {"electrons_per_atom": 6.0, "centre_eV": -8.81, "lower_mark_eV": -8.9, "upper_mark_eV": -8.6}, "Cu 3d": {"electrons_per_atom": 9.1, "centre_eV": -3.25, "lower_mark_eV": -5.0, "upper_mark_eV": -1.1}, "Cd 4d": {"electrons_per_atom": 9.9, "centre_eV": -6.11, "lower_mark_eV": -7.0, "upper_mark_eV": -3.4}, "F 2p": {"electrons_per_atom": 5.8, "centre_eV": -2.88, "lower_mark_eV": -5.2, "upper_mark_eV": -1.8}}, "shares_within_0.3_eV_of_the_valence_band_top_percent": {"F 2p": 49, "Cu 3d": 42, "Cd 4d": 6, "the rest": 2}, "shares_within_0.3_eV_of_the_conduction_band_bottom_percent": {"Cu 3d": 80, "F 2p": 15, "the rest": 5}, "shares_of_the_highest_filled_state_percent": {"F 2p": 53, "Cu 3d": 37, "Cd 4d": 8, "the rest": 1}, "shares_of_the_lowest_empty_state_percent": {"Cu 3d": 79, "F 2p": 14, "the rest": 7}, "other_spins_edge_below_the_valence_band_top_eV": 0.37, "other_spins_edge_above_the_conduction_band_bottom_eV": 0.97, "top_and_bottom_have_opposite_spins": false}, "structure": {"cell": {"a": 8.721, "c": 8.586}, "sites": [["Rb", "8f", 0.25, 0.25, 0.25], ["Cu", "2a", 0, 0, 0], ["Cd", "2b", 0, 0, 0.5], ["Cd", "4c", 0, 0.5, 0], ["F", "4d", 0, 0.5, 0.25], ["F", "4e", 0, 0, 0.2255], ["F", "8i", 0.2426, 0, 0], ["F", "8j", 0.2527, 0.5, 0]], "relaxed_in": "r²SCAN+U (U = 3 eV on Cu)", "starting_structure": "a calculated one from the Alexandria database"}, "ground_state": {"method": "r²SCAN+U", "program": "our DFT code", "energy_above_hull_meV_per_atom": 13, "magnetic_order": "ferromagnetic", "kind_of_order_is_decided_in_this_method": false}, "notes_on_the_results": {"notes": ["The highest energy at which Rb 4p holds most of the states is −8.56 eV, and the next band begins 0.95 eV above that.", "The remaining notes are on the crystal's structure and ground state.", "The crystal's relaxation began in space group Im-3m with 20 atoms in the primitive cell, and didn't keep that symmetry.", "The magnetic order is undecided, since the lowest states are too close to rank with confidence. The spins lie 7.5 Å or more apart and hardly couple, so they would be paramagnetic at all but the lowest temperatures.", "The gap depends on the order: in r²SCAN+U and on the same k-points, another state, with opposed spins and no net moment, has a gap that is 0.11 eV wider.", "The electrons with a U may settle in several states, and this is the lowest that a search found in this cell."]}, "run_times": {"this_property": ["Our DFT code, r²SCAN+U single point with density of states (20 atoms, 4×4×4 k-mesh, 9×9×9 k-mesh for the density of states, spin-polarised): 60 s on 16 vCPUs (Intel Xeon)."]}}